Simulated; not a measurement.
{"formula": "Ag2NpO4", "space_group": "C2/m", "property": "band gap", "method": {"name": "HSE06, without phonons or spin–orbit coupling", "program": "dft", "known_error": "We have no test on such magnets, and in our tests on four magnetic dioxides of actinides HSE06 missed the measured gap by 0.3 eV on average."}, "notes": ["Whether the gap is direct is judged in the zone of the magnetic cell, which is twice as large as the crystal's primitive cell and folds its bands.", "Spin–orbit coupling, which is left out, splits a partly filled f shell, and may change this gap markedly.", "The remaining notes are on the crystal's structure and ground state.", "A partly filled 5f shell has several states in r²SCAN, and a calculation can end in one that is up to 0.1 eV per atom above the lowest, with another gap and another ranking of the magnetic orders.", "The ground state's moments on neptunium are the spins alone, without the orbital moments that spin–orbit coupling brings. The real moments on neptunium, and their order, may be quite different, or they may vanish.", "r²SCAN puts the filled 5f levels of neptunium too high and the empty ones too low, so the real gap may be much wider than r²SCAN's, as it was by 1.5 to 2 eV in our tests of three dioxides.", "r²SCAN can choose the wrong magnetic order, or give one to a crystal that really has none."], "structure": {"cell": {"a": 12.771, "b": 3.489, "c": 5.121, "beta": 114.5}, "sites": [["Ag", "4i", 0.299, 0, 0.2621], ["Np", "2a", 0, 0, 0], ["O", "4i", 0.142, 0, 0.3386], ["O", "4i", 0.4432, 0, 0.1581]], "relaxed_in": "r²SCAN", "starting_structure": "a calculated one from the Alexandria database"}, "values": {"band_gap_eV": 2.53, "gap_type": "direct", "least_direct_gap_eV": 2.53, "band_gap_with_spin_orbit_eV": null}, "ground_state": {"method": "r²SCAN", "program": "dft", "energy_above_hull_meV_per_atom": 0, "band_gap_eV": 1.29, "band_gap_with_spin_orbit_eV": 0.96, "magnetic_order": "antiferromagnetic"}, "notes_on_the_results": {"notes": ["HSE06 with spin–orbit coupling isn't set up here for magnets. The change that the coupling makes in r²SCAN would leave a gap of 2.20 eV, but what it does to this partly filled shell there needn't hold in HSE06."]}, "run_times": {"this_property": ["HSE06 single point with band energies, 2 runs (14 atoms, 48 k-points, bands at 5 k-points, spin-polarised): 5.2 to 8.7 min each on 16 vCPUs (Intel Xeon).", "PBEsol+U single point, 2 runs (14 atoms, 18 k-points, spin-polarised): 19 to 22 s each on 4 vCPUs (Intel Xeon).", "PBEsol+U search for the lowest filling of the orbitals (14 atoms, 18 k-points, spin-polarised, light settings): 11 s on 4 vCPUs (Intel Xeon).", "Together these used 3.8 vCPU-hours."]}}